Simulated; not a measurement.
{"formula": "NaVF4", "space_group": "P2_1/c", "property": "a calculation that gave no result", "of": {"calculation": "the dielectric response"}, "method": {"name": "the dielectric response, for the crystal as relaxed in r²SCAN+U (U = 1 eV on V)", "program": "dft"}, "notes": ["The remaining notes are on the crystal's structure and ground state.", "In our tests on five chlorides and bromides, the gap in r²SCAN with a U was up to 1.5 eV too narrow. We have tested no fluoride, whose gap may be several eV too narrow.", "r²SCAN+U can choose the wrong magnetic order, or give one to a crystal that really has none."], "structure": {"cell": {"a": 7.833, "b": 5.286, "c": 7.55, "beta": 100.89}, "sites": [["Na", "4e", 0.1418, 0.2162, 0.3837], ["V", "4e", 0.3281, 0.7421, 0.1978], ["F", "4e", 0.1251, 0.5457, 0.1888], ["F", "4e", 0.1935, 0.0247, 0.1178], ["F", "4e", 0.3271, 0.6275, 0.9464], ["F", "4e", 0.4569, 0.0665, 0.7967]], "relaxed_in": "r²SCAN+U (U = 1 eV on V)", "starting_structure": "a calculated one from the Materials Project"}, "ground_state": {"method": "r²SCAN+U", "program": "dft", "energy_above_hull_meV_per_atom": 0, "magnetic_order": "antiferromagnetic"}, "notes_on_the_results": {"notes": ["The electrons, or their response, did not reach self-consistency.", "Perturbation theory here doesn't take r²SCAN+U with spin, so this calculation relaxes the crystal again and works in PBEsol, with its own U on most open d or f shells."]}, "run_times": {"this_calculation": ["PBEsol+U single point, 4 runs (24 atoms, spin-polarised): from 22 s (18 k-points, light settings) to 86 s (32 k-points) on 4 vCPUs (Intel Xeon), summing to 3.3 min.", "PBEsol+U single point (24 atoms, 120 k-points, spin-polarised): 73 s on 16 vCPUs (Intel Xeon).", "PBEsol+U search for the lowest filling of the orbitals, 2 runs (24 atoms, 12 k-points, spin-polarised, light settings): 20 s to 2.1 min each on 4 vCPUs.", "PBEsol+U relaxation (24 atoms, 32 k-points, spin-polarised, 7 steps): 2.5 min on 16 vCPUs (AMD EPYC).", "PBEsol+U single point with band energies, 2 runs (24 atoms, 120 k-points, spin-polarised): 1.7 min (bands at 93 k-points) and 1.9 min (bands at 58 k-points) on 16 vCPUs (AMD EPYC).", "PBEsol+U DFPT Γ-point phonons, permittivity and Born charges with their ground state, with its SCF unconverged, 2 runs (24 atoms, 48 k-points, spin-polarised): 74 min to 2.9 h each on 16 vCPUs (Intel Xeon).", "Together these used 69 vCPU-hours."]}}